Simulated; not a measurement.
{"material": "amorphous Si₀.₈Al₀.₂O₁.₉ on monolayer WS₂", "family": "amorphous insulators on monolayer channels", "design": {"channel": "WS2", "host": "Si", "guest": "Al", "share": 0.2, "nitrogen": 0}, "what": "one periodic stack of amorphous Si₀.₈Al₀.₂O₁.₉ and monolayer WS₂, with two interfaces", "formula": "Al8W12H8O80S24Si32", "method": "A stack is periodic, with one perfect trigonal prismatic sheet of 12 formula units between the two faces of a film of the insulator. The film was melted and quenched alone by the learned potential PET-MAD, with every mass set to 25 u, and four hydrogens on each face, which extra anions balance (two H₂O in an oxide). Restraints kept it within 21 Å, the anions apart, and each hydrogen on an anion near its face. That potential, with D3's dispersion, laid the sheet on the film and set the stack's height. Then r²SCAN+rVV10 relaxed its atoms for up to about eight steps at Γ, and r²SCAN at one other k-point lined up the sheet and the film's middle by the potentials at their atoms. The insulator's edges are medians over 6 cells of the glass alone, which PET-MAD quenched and r²SCAN relaxed. They are from PBE0 with 1/ε∞ of exact exchange, in one snapshot of PET-MAD's zero-point and 300 K vibrations. The sheet is cut from the 2H crystal, as r²SCAN+rVV10 relaxes that. Its edges are the free sheet's in HSE06, each moved as spin–orbit coupling moves r²SCAN's. The code is our DFT code, but for the crystal, the spin–orbit shifts and the glass's ε∞, which are VASP's.", "check_against_measurements": {"summary": "This method failed its check, against 20 barriers for holes by photoemission on MoS₂ and WS₂ of one or more layers. A change of insulator was 1.31 eV off (root mean square), where 0.5 was allowed and predicting no change gives 1.28. The values were 1.0 eV off, and the worst, one each of TiO₂ and ZnO, 2.5 eV. Three changes of channel on silica were 0.95 eV off, against 0.57. Six conduction edges by internal photoemission were from 0.4 eV too low to 1.4 eV too high. These figures are from before hydrogen was tethered to the anions in the melt. The channel's gap, which the barrier for electrons subtracts, is unchecked, as are the density, the permittivity and the bonds.", "properties": {}}, "caveats": ["The barriers rest on the dipoles of the film's faces, which the potential and the assumed amount of hydrogen set, and the standard errors leave that out. The potential feels no long-range field, and nothing keeps a film unpolarised. So a stack's barriers are for the film's middle, between faces whose own can differ by 2 eV. An insulator that is grown on a sheet may meet it quite differently, and its screening of the sheet's gap isn't included.", "A stack has a gap if r²SCAN gives it over 0.3 eV at its one k-point. The others are averaged in, and the mean is unsound if they are the majority.", "By our own rule, a cell is partly crystallised if its cations' strongest Bragg peak is over half a perfect crystal's. Glassy ones have 0.15 to 0.4 of it, and some lie between.", "The hybrid's gaps of these glasses can miss those of real films by about 2 eV either way. Silica's is 9.9 eV against a measured 8.9 (Afanas'ev and Stesmans, 2000).", "The quick quench leaves defects in some films, such as molecules of water, or silicon with under four anions."], "against_photoemission": "This very pair wasn't compared. In the check's SiO₂ on monolayer WS₂, the barrier for holes is 0.97 eV above one group's measured value. In the check's SiO₂ on multilayer WS₂, the insulator's conduction edge over the channel's valence edge is 0.59 eV above one group's measured value, and the barrier for holes is 0.85 eV above one group's measured value. This design may miss by another amount.", "this_stack": {"electron_barrier_ev": 2.566, "hole_barrier_ev": 4.321, "r2scan_gap_at_one_k_point_ev": 2.466}, "mean_of_all_stacks": {"electron_barrier_ev": 2.526, "hole_barrier_ev": 4.361, "percent_with_a_gap": 93.75}, "partly_crystallised": false, "strongest_bragg_peak_of_the_cations": 0.211, "closest_pair_across_without_hydrogen": {"atoms": "S–O", "angstrom": 2.93}, "hydrogens_on_no_anion": 0, "oxygens_with_two_or_more_hydrogens": 0, "silicons_with_under_four_anions": 0, "quench_ps": 13.8, "structure_from_learned_potential": {"lattice_angstrom": [[10.97, 0.0, 0.0], [-5.485, 9.5, 0.0], [0.0, 0.0, 27.403]], "sites_fractional": [["W", 0.1627, 0.6578, 0.0549], ["S", 0.8293, 0.3245, 0.9981], ["S", 0.8295, 0.3251, 0.112], ["W", 0.329, 0.9905, 0.0543], ["S", 0.9957, 0.6564, 0.9975], ["S", 0.9961, 0.6581, 0.1113], ["W", 0.1621, 0.1575, 0.0541], ["S", 0.8276, 0.8235, 0.9976], ["S", 0.8298, 0.8247, 0.1115], ["W", 0.33, 0.4915, 0.0558], ["S", 0.9953, 0.1582, 0.9975], ["S", 0.9962, 0.1578, 0.1111], ["W", 0.4956, 0.8245, 0.0553], ["S", 0.1647, 0.4913, 0.9991], ["S", 0.162, 0.4913, 0.1123], ["W", 0.4961, 0.3246, 0.0547], ["S", 0.1621, 0.9904, 0.9971], ["S", 0.161, 0.9899, 0.1101], ["W", 0.6619, 0.6574, 0.055], ["S", 0.33, 0.326, 0.9979], ["S", 0.3285, 0.3227, 0.1117], ["W", 0.8287, 0.991, 0.0547], ["S", 0.4952, 0.6578, 0.9987], ["S", 0.4965, 0.6582, 0.1126], ["W", 0.663, 0.1577, 0.0549], ["S", 0.3291, 0.8236, 0.9978], ["S", 0.3282, 0.8252, 0.1118], ["W", 0.8291, 0.4908, 0.0548], ["S", 0.4966, 0.1581, 0.9979], ["S", 0.4953, 0.1576, 0.1113], ["W", 0.9949, 0.8231, 0.054], ["S", 0.6626, 0.4915, 0.9978], ["S", 0.6622, 0.4906, 0.1117], ["W", 0.9957, 0.3245, 0.055], ["S", 0.6622, 0.9906, 0.9979], ["S", 0.663, 0.9914, 0.1119], ["O", 0.0346, 0.8123, 0.3919], ["Si", 0.354, 0.4723, 0.4381], ["Si", 0.8973, 0.82, 0.73], ["O", 0.7904, 0.3266, 0.5203], ["O", 0.3043, 0.1006, 0.2049], ["Al", 0.3202, 0.9333, 0.7437], ["Al", 0.6624, 0.0402, 0.7259], ["Si", 0.0536, 0.7422, 0.797], ["O", 0.244, 0.3268, 0.5617], ["Si", 0.6564, 0.363, 0.8477], ["O", 0.2627, 0.4694, 0.7857], ["O", 0.4071, 0.1917, 0.3736], ["Si", 0.8115, 0.1943, 0.5318], ["O", 0.3118, 0.081, 0.7728], ["O", 0.2224, 0.4963, 0.4467], ["O", 0.5515, 0.8839, 0.6875], ["Si", 0.5804, 0.6701, 0.4301], ["O", 0.7922, 0.1506, 0.6854], ["O", 0.7269, 0.676, 0.4154], ["O", 0.5241, 0.5975, 0.8932], ["O", 0.0799, 0.0749, 0.5552], ["O", 0.6135, 0.4025, 0.4161], ["Si", 0.9716, 0.6896, 0.2447], ["O", 0.0154, 0.2314, 0.6207], ["O", 0.214, 0.5207, 0.2834], ["Si", 0.1319, 0.1318, 0.3188], ["O", 0.0468, 0.8599, 0.4999], ["O", 0.8423, 0.5569, 0.4691], ["Si", 0.7578, 0.5486, 0.4202], ["O", 0.3678, 0.4609, 0.2269], ["O", 0.8359, 0.9719, 0.6353], ["Si", 0.6946, 0.9176, 0.4924], ["O", 0.918, 0.7064, 0.7613], ["Si", 0.1664, 0.3469, 0.8246], ["O", 0.5334, 0.2595, 0.8849], ["Si", 0.078, 0.2309, 0.5669], ["O", 0.0203, 0.477, 0.9073], ["O", 0.9781, 0.2409, 0.5263], ["O", 0.8404, 0.9204, 0.5038], ["O", 0.9409, 0.7292, 0.2994], ["O", 0.0883, 0.2892, 0.2298], ["Si", 0.1955, 0.6097, 0.4772], ["O", 0.7295, 0.0786, 0.4896], ["O", 0.4913, 0.5593, 0.475], ["O", 0.2643, 0.0342, 0.446], ["Si", 0.4213, 0.5729, 0.7685], ["O", 0.5834, 0.3091, 0.7942], ["O", 0.2394, 0.2965, 0.3053], ["Si", 0.4077, 0.0773, 0.4856], ["O", 0.1926, 0.7774, 0.7645], ["O", 0.7955, 0.3508, 0.8511], ["O", 0.022, 0.3534, 0.8249], ["O", 0.3283, 0.9617, 0.6802], ["O", 0.5799, 0.8478, 0.5355], ["Al", 0.1314, 0.0388, 0.7948], ["O", 0.6737, 0.2432, 0.3611], ["O", 0.8332, 0.6299, 0.2106], ["O", 0.1024, 0.8328, 0.2219], ["O", 0.0073, 0.9758, 0.7476], ["O", 0.1115, 0.6542, 0.3371], ["O", 0.0116, 0.599, 0.8265], ["O", 0.8213, 0.0783, 0.2188], ["O", 0.4729, 0.2444, 0.7035], ["Si", 0.9947, 0.6986, 0.3506], ["Si", 0.6677, 0.8342, 0.7875], ["Si", 0.8936, 0.4422, 0.4806], ["O", 0.1931, 0.7327, 0.4463], ["O", 0.45, 0.5765, 0.3917], ["O", 0.3022, 0.3045, 0.436], ["O", 0.7056, 0.5278, 0.8559], ["Si", 0.6166, 0.6064, 0.8463], ["Si", 0.8194, 0.8179, 0.6286], ["O", 0.4949, 0.7418, 0.7849], ["Si", 0.9639, 0.9118, 0.533], ["O", 0.5188, 0.5254, 0.799], ["O", 0.0465, 0.5238, 0.5052], ["O", 0.4031, 0.9434, 0.5105], ["Si", 0.8494, 0.1253, 0.6347], ["O", 0.764, 0.1329, 0.5866], ["O", 0.0909, 0.884, 0.8271], ["Si", 0.4149, 0.1333, 0.6574], ["O", 0.0334, 0.0292, 0.2122], ["Al", 0.4592, 0.9327, 0.6446], ["O", 0.1346, 0.1058, 0.3766], ["Al", 0.5773, 0.7312, 0.6861], ["Al", 0.1213, 0.841, 0.4474], ["Al", 0.8501, 0.3657, 0.3698], ["O", 0.4407, 0.5799, 0.7107], ["Si", 0.9656, 0.4485, 0.8512], ["Si", 0.4794, 0.192, 0.7578], ["Si", 0.5615, 0.2428, 0.3977], ["O", 0.8912, 0.8081, 0.5788], ["O", 0.3163, 0.6734, 0.5178], ["O", 0.5363, 0.1132, 0.6329], ["Si", 0.2762, 0.1636, 0.4083], ["O", 0.9053, 0.7946, 0.6727], ["O", 0.3916, 0.1768, 0.5234], ["O", 0.3147, 0.1603, 0.6239], ["O", 0.6544, 0.7093, 0.6353], ["O", 0.1512, 0.1963, 0.8159], ["O", 0.7182, 0.9953, 0.7791], ["O", 0.1789, 0.0323, 0.2898], ["O", 0.9779, 0.0938, 0.2979], ["O", 0.7188, 0.7744, 0.8324], ["O", 0.7252, 0.7883, 0.736], ["O", 0.9561, 0.3833, 0.3212], ["O", 0.0148, 0.5689, 0.2493], ["O", 0.5347, 0.1501, 0.447], ["Al", 0.2861, 0.1929, 0.5654], ["Si", 0.0755, 0.5281, 0.2976], ["Si", 0.2302, 0.3932, 0.2615], ["O", 0.8949, 0.3694, 0.4299], ["O", 0.2404, 0.4016, 0.8797], ["Si", 0.1551, 0.9967, 0.2318], ["O", 0.3876, 0.8218, 0.5974], ["O", 0.517, 0.0614, 0.751], ["O", 0.8543, 0.5471, 0.3723], ["O", 0.6254, 0.8315, 0.442], ["Si", 0.9756, 0.1235, 0.2393], ["Si", 0.4217, 0.8233, 0.5409], ["H", 0.386, 0.1272, 0.2249], ["H", 0.3728, 0.3992, 0.203], ["H", 0.7933, 0.1484, 0.2206], ["H", 0.8133, 0.6972, 0.1954], ["H", 0.423, 0.533, 0.8907], ["H", 0.5545, 0.2505, 0.9184], ["H", 0.0998, 0.4643, 0.9136], ["H", 0.2374, 0.3272, 0.8993]]}, "structure_after_r2scan": {"lattice_angstrom": [[10.97, 0.0, 0.0], [-5.485, 9.5, 0.0], [0.0, 0.0, 27.403]], "sites_fractional": [["W", 0.1493, 0.6382, 0.0549], ["S", 0.8158, 0.3044, 0.9975], ["S", 0.816, 0.3048, 0.1124], ["W", 0.3152, 0.9706, 0.0545], ["S", 0.9825, 0.6373, 0.9973], ["S", 0.9828, 0.6379, 0.1118], ["W", 0.1487, 0.1376, 0.0545], ["S", 0.8146, 0.8039, 0.9973], ["S", 0.816, 0.8047, 0.1119], ["W", 0.3167, 0.4715, 0.0558], ["S", 0.9822, 0.1382, 0.9973], ["S", 0.9824, 0.138, 0.1117], ["W", 0.4822, 0.8047, 0.0553], ["S", 0.1516, 0.4713, 0.9989], ["S", 0.1489, 0.4714, 0.1126], ["W", 0.4826, 0.3047, 0.0548], ["S", 0.1487, 0.9709, 0.997], ["S", 0.1474, 0.9698, 0.1109], ["W", 0.6486, 0.6377, 0.0549], ["S", 0.3161, 0.3055, 0.9976], ["S", 0.3155, 0.3035, 0.1121], ["W", 0.8156, 0.9712, 0.0547], ["S", 0.4815, 0.638, 0.9984], ["S", 0.4833, 0.6387, 0.1129], ["W", 0.65, 0.1379, 0.0549], ["S", 0.3159, 0.804, 0.9975], ["S", 0.3152, 0.8049, 0.1124], ["W", 0.8159, 0.471, 0.0548], ["S", 0.4832, 0.1379, 0.9978], ["S", 0.4826, 0.1374, 0.1118], ["W", 0.9817, 0.8036, 0.0542], ["S", 0.6492, 0.4714, 0.9975], ["S", 0.6489, 0.4708, 0.1121], ["W", 0.9823, 0.3046, 0.0549], ["S", 0.6486, 0.9707, 0.9976], ["S", 0.6496, 0.9714, 0.1122], ["O", 0.0428, 0.8222, 0.3916], ["Si", 0.3627, 0.482, 0.4384], ["Si", 0.8997, 0.8229, 0.7286], ["O", 0.7997, 0.3377, 0.521], ["O", 0.2924, 0.1134, 0.2046], ["Al", 0.3231, 0.9356, 0.7434], ["Al", 0.6668, 0.0441, 0.7257], ["Si", 0.0551, 0.7446, 0.7956], ["O", 0.2502, 0.3349, 0.5624], ["Si", 0.6586, 0.3648, 0.8473], ["O", 0.2673, 0.4742, 0.7849], ["O", 0.4152, 0.2021, 0.3745], ["Si", 0.8191, 0.2039, 0.5316], ["O", 0.3146, 0.0839, 0.7715], ["O", 0.2303, 0.5052, 0.4463], ["O", 0.5559, 0.8884, 0.6869], ["Si", 0.5887, 0.6794, 0.4305], ["O", 0.7952, 0.1549, 0.6849], ["O", 0.7354, 0.6853, 0.4167], ["O", 0.5252, 0.6043, 0.8902], ["O", 0.0858, 0.083, 0.5551], ["O", 0.6223, 0.4123, 0.4174], ["Si", 0.9734, 0.696, 0.2452], ["O", 0.0203, 0.2383, 0.6208], ["O", 0.2188, 0.5279, 0.2822], ["Si", 0.1317, 0.1371, 0.321], ["O", 0.0539, 0.8703, 0.4992], ["O", 0.8519, 0.5677, 0.47], ["Si", 0.7669, 0.5582, 0.421], ["O", 0.366, 0.4552, 0.2276], ["O", 0.8414, 0.9784, 0.6343], ["Si", 0.7025, 0.9289, 0.4919], ["O", 0.9195, 0.7087, 0.7597], ["Si", 0.1693, 0.3511, 0.8235], ["O", 0.5342, 0.2595, 0.8836], ["Si", 0.0841, 0.2393, 0.5673], ["O", 0.0225, 0.481, 0.9063], ["O", 0.9856, 0.2503, 0.5264], ["O", 0.8483, 0.9322, 0.5034], ["O", 0.9434, 0.7352, 0.3001], ["O", 0.0842, 0.2899, 0.2326], ["Si", 0.2038, 0.6191, 0.4765], ["O", 0.7374, 0.0899, 0.4887], ["O", 0.4991, 0.5696, 0.4756], ["O", 0.2727, 0.0434, 0.4466], ["Si", 0.4251, 0.5765, 0.767], ["O", 0.5859, 0.3117, 0.7935], ["O", 0.2383, 0.302, 0.3077], ["Si", 0.4146, 0.0866, 0.4862], ["O", 0.1944, 0.7791, 0.7632], ["O", 0.7979, 0.3531, 0.8502], ["O", 0.0255, 0.3586, 0.8235], ["O", 0.3321, 0.9652, 0.6798], ["O", 0.5894, 0.8599, 0.5355], ["Al", 0.1336, 0.0426, 0.7935], ["O", 0.6819, 0.2527, 0.3623], ["O", 0.8328, 0.6343, 0.2125], ["O", 0.1044, 0.8401, 0.2231], ["O", 0.0096, 0.9788, 0.7461], ["O", 0.1185, 0.6633, 0.3366], ["O", 0.0119, 0.6017, 0.8253], ["O", 0.8139, 0.0801, 0.2239], ["O", 0.4785, 0.2476, 0.7028], ["Si", 0.0018, 0.7073, 0.3505], ["Si", 0.6714, 0.8371, 0.7863], ["Si", 0.9033, 0.4532, 0.4813], ["O", 0.1991, 0.7409, 0.4457], ["O", 0.4592, 0.5853, 0.392], ["O", 0.3118, 0.3146, 0.437], ["O", 0.7063, 0.5293, 0.8553], ["Si", 0.6192, 0.609, 0.8445], ["Si", 0.8233, 0.8236, 0.6274], ["O", 0.4988, 0.7452, 0.7836], ["Si", 0.9703, 0.9209, 0.5325], ["O", 0.5238, 0.5288, 0.7966], ["O", 0.0567, 0.5345, 0.5058], ["O", 0.41, 0.9525, 0.5111], ["Si", 0.8541, 0.1314, 0.6342], ["O", 0.7697, 0.1399, 0.5859], ["O", 0.0931, 0.8873, 0.8252], ["Si", 0.4184, 0.1368, 0.6568], ["O", 0.0226, 0.0282, 0.2157], ["Al", 0.4623, 0.936, 0.6443], ["O", 0.1407, 0.1137, 0.3788], ["Al", 0.5805, 0.7347, 0.6845], ["Al", 0.129, 0.8508, 0.4469], ["Al", 0.8582, 0.3749, 0.3704], ["O", 0.4435, 0.5845, 0.7091], ["Si", 0.9679, 0.4521, 0.8503], ["Si", 0.4827, 0.1945, 0.7572], ["Si", 0.5694, 0.2528, 0.3986], ["O", 0.896, 0.8153, 0.5775], ["O", 0.3277, 0.684, 0.5161], ["O", 0.5383, 0.1157, 0.6314], ["Si", 0.2842, 0.1733, 0.4091], ["O", 0.9087, 0.7989, 0.6712], ["O", 0.3979, 0.1859, 0.524], ["O", 0.3165, 0.163, 0.6239], ["O", 0.6583, 0.7156, 0.6335], ["O", 0.1537, 0.2004, 0.814], ["O", 0.7225, 0.9985, 0.7785], ["O", 0.1763, 0.0368, 0.2915], ["O", 0.9761, 0.0988, 0.3019], ["O", 0.7237, 0.7766, 0.8305], ["O", 0.728, 0.792, 0.7342], ["O", 0.9635, 0.3926, 0.3219], ["O", 0.0179, 0.5762, 0.2493], ["O", 0.5422, 0.16, 0.448], ["Al", 0.2913, 0.2009, 0.5657], ["Si", 0.0812, 0.5364, 0.297], ["Si", 0.2295, 0.3947, 0.2623], ["O", 0.9045, 0.3804, 0.4306], ["O", 0.2426, 0.4043, 0.8785], ["Si", 0.1497, 0.0021, 0.2332], ["O", 0.3926, 0.8252, 0.597], ["O", 0.5199, 0.0634, 0.7504], ["O", 0.8628, 0.5562, 0.3733], ["O", 0.6319, 0.8407, 0.442], ["Si", 0.9691, 0.1255, 0.2431], ["Si", 0.43, 0.8322, 0.5407], ["H", 0.3785, 0.1155, 0.2132], ["H", 0.3778, 0.3866, 0.2094], ["H", 0.7706, 0.132, 0.2356], ["H", 0.8027, 0.6974, 0.2004], ["H", 0.4244, 0.5384, 0.8887], ["H", 0.5515, 0.2494, 0.9174], ["H", 0.1034, 0.471, 0.9128], ["H", 0.2394, 0.3301, 0.8984]]}, "definitions": "The barrier for holes is the channel's valence edge less the insulator's, and that for electrons is the insulator's conduction edge less the channel's. By our own rule, the glass's valence edge passes over one filled level for every 20 anions, which in oxides usually puts it 0.2 to 0.7 eV under the highest, and with nitrogen can put it further. Its conduction edge passes over up to as many empty levels that are spread over fewer than ten atoms.", "run_times": ["r²SCAN and HSE06 on the channel in our DFT code, 2 runs (3 to 12 atoms): 22 to 28 s each on 16 vCPUs (AMD EPYC, Intel Xeon).", "melt, quench and vibrations of the glass with PET-MAD, 6 runs (116 atoms): 2,184 to 2,346 s each on 4 vCPUs (AMD EPYC).", "r²SCAN relaxation of the glass in our DFT code, 6 runs (116 atoms): 107 to 225 s each on 16 vCPUs (AMD EPYC, Intel Xeon).", "levels of the glass in our DFT code, once with HSE06 and twice with dielectric-dependent PBE0, 6 runs (116 atoms): 189 to 423 s each on 16 vCPUs (AMD EPYC).", "melt and quench of the film with PET-MAD, 16 runs (128 atoms): 1,757 to 4,243 s each on 4 vCPUs (AMD EPYC).", "relaxation of the sheet on the film with PET-MAD and D3, 16 runs (164 atoms): 246 to 964 s each on 4 vCPUs (AMD EPYC, Intel Xeon).", "r²SCAN+rVV10 relaxation of the stack in our DFT code, 16 runs (164 atoms): 51 to 255 s each on 16 vCPUs (AMD EPYC, Intel Xeon)."]}